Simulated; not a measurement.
{"formula": "CrAsSe3", "space_group": "Pnma", "property": "orbital make-up of the electronic states", "method": {"name": "r²SCAN+rVV10, with Löwdin's projections of the states", "program": "our DFT code", "known_error": "In our tests on 61 crystals, our DFT code and VASP agreed within 0.05 eV on a centre and 1 point on a share nine times in ten, but another choice of orbitals often changes a share by 10 to 60% of itself, and typically moves a centre by 0.1 eV, or by 0.3 for an early metal's d and 0.7 for a metal's p."}, "notes": ["Our DFT code projects the states on free atoms' orbitals, made orthogonal by Löwdin's method, and our own script averages over energy, so counts and shares are approximate.", "A shell's centre is the mean energy of the middle 80% of its filled states, over all its element's atoms, and its marks are the means around their 10% and 90% points. Its count includes its share of the bonds, so a formally empty shell has one too.", "Energies are from the valence-band top, and states are counted down to −17 eV. A shell may have gaps between its marks, so its centre is a mean and needn't be a level. Weight in a distant band can pull a mark far out, and the centre too.", "The shares of the highest filled and the lowest empty state are means over any states that are degenerate with them. Those within 0.3 eV can differ, since a flatter band nearby can outweigh that state.", "The rest of the states lies in shells that aren't named, such as most elements' outer s, or in no orbital, as between the atoms. Most metals' empty p shells aren't projected on, so their neighbours' counts and shares take in part of that weight.", "These states are calculated without spin–orbit coupling, which would split Se 4p.", "The remaining notes are on the crystal's structure and ground state.", "Without a U, the gap in r²SCAN+rVV10 of a compound with moments on an open d shell can be several times too narrow.", "r²SCAN+rVV10 can choose the wrong magnetic order, or give one to a crystal that really has none."], "structure": {"cell": {"a": 9.336, "b": 3.676, "c": 13.117}, "sites": [["Cr", "4c", 0.1547, 0.25, 0.0419], ["As", "4c", 0.0491, 0.25, 0.6464], ["Se", "4c", -0.0019, 0.25, 0.8883], ["Se", "4c", 0.1705, 0.25, 0.4797], ["Se", "4c", 0.293, 0.25, 0.2089]], "relaxed_in": "r²SCAN+rVV10", "starting_structure": "a calculated one from the Alexandria database"}, "values": {"filled_shells": {"Cr 3d": {"electrons_per_atom": 4.7, "centre_eV": -2.05, "lower_mark_eV": -4.7, "upper_mark_eV": -0.8}, "As 4s": {"electrons_per_atom": 1.9, "centre_eV": -10.79, "lower_mark_eV": -15.2, "upper_mark_eV": -3.7}, "As 4p": {"electrons_per_atom": 2.8, "centre_eV": null, "lower_mark_eV": null, "upper_mark_eV": -1.8}, "Se 4p": {"electrons_per_atom": 4.4, "centre_eV": -3.01, "lower_mark_eV": -5.7, "upper_mark_eV": -0.9}}, "shares_within_0.3_eV_of_the_valence_band_top_percent": {"Se 4p": 71, "Cr 3d": 22, "As 4p": 2, "As 4s": 1, "the rest": 4}, "shares_within_0.3_eV_of_the_conduction_band_bottom_percent": {"As 4p": 40, "Se 4p": 36, "Cr 3d": 7, "As 4s": 5, "the rest": 13}, "shares_of_the_highest_filled_state_percent": {"Se 4p": 76, "Cr 3d": 19, "As 4p": 1, "the rest": 4}, "shares_of_the_lowest_empty_state_percent": {"Se 4p": 43, "As 4p": 30, "Cr 3d": 9, "As 4s": 7, "the rest": 10}, "other_spins_edge_below_the_valence_band_top_eV": 0.25, "other_spins_edge_above_the_conduction_band_bottom_eV": 0.15, "top_and_bottom_have_opposite_spins": false}, "ground_state": {"method": "r²SCAN+rVV10", "program": "our DFT code", "energy_above_hull_meV_per_atom": 0, "magnetic_order": "ferromagnetic"}, "notes_on_the_results": {"notes": ["Part of As 4p lies far down, among the s bands, which pull its lower mark down to −11.0 eV, and can pull its centre too, which comes out at −4.53 eV, so neither is given as a value."]}, "run_times": {"this_property": ["Our DFT code, r²SCAN+rVV10 single point with density of states (20 atoms, 72 k-points, 450-point k-mesh for the density of states, spin-polarised): 71 s on 16 vCPUs (AMD EPYC)."]}}